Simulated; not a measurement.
{"formula": "BaPdIn", "space_group": "C2/m", "property": "plasma frequency and Fermi velocity", "method": {"name": "r²SCAN", "program": "The DFT code and BoltzTraP2 26.3.1", "known_error": "In our tests on 28 metals, its plasma frequencies missed the measured ones by 13% in the median and were mostly too high, most of all in the magnets Fe and FeSn, at 1.7 and 2.6 times the measured."}, "notes": ["BoltzTraP2 interpolated the bands from 2482 irreducible k-points. The sums over the Fermi surface are at 300 K, without spin–orbit coupling. The plasma frequency is Drude's, unscreened. All electrons are taken to have one mean free path λ, which isn't calculated. Correlations that make electrons heavier are left out."], "structure": {"cell": {"a": 12.833, "b": 4.641, "c": 6.012, "beta": 99.38}, "sites": [["Ba", "4i", 0.1203, 0, 0.3196], ["Pd", "4i", 0.2084, 0, 0.874], ["In", "4i", 0.4017, 0, 0.1756]], "relaxed_in": "r²SCAN", "starting_structure": "a calculated one from the Alexandria database"}, "values": {"plasma_frequency_eV": 3.39, "rms_fermi_velocity_1e5_m_per_s": 4.83, "resistivity_times_mean_free_path_1e-16_ohm_m2": 22.5, "lowest_plasma_frequency_eV": 1.94, "highest_plasma_frequency_eV": 4.62, "resistivity_times_mean_free_path_along_best_axis_1e-16_ohm_m2": 13.1, "resistivity_times_mean_free_path_along_worst_axis_1e-16_ohm_m2": 59.5}, "ground_state": {"method": "r²SCAN", "program": "dft", "energy_above_hull_meV_per_atom": 0, "magnetic_order": "none"}, "notes_on_the_results": {"notes": ["The plasma frequency is 4.62 eV along b, 3.06 at 9° from the normal to the bc plane and 1.94 at 9° from c, with a root mean square of 3.39. On their own k-mesh, these sums have 0.55 states per eV and atom at the Fermi level.", "The resistivity times λ is 13.1 × 10⁻¹⁶ Ω m² along b, 24.8 at 12° from the normal to the bc plane and 59.5 at 12° from c, with a harmonic mean of 22.5."]}, "run_times": {"this_property": ["r²SCAN single point with band energies (6 atoms, 270 k-points, bands at 121 k-points): 17 s on 4 vCPUs (AMD EPYC).", "r²SCAN single point with band energies, 7 runs (6 atoms, 270 k-points): from 10 s (bands at 320 k-points) to 25 s (bands at 1,241 k-points) on 16 vCPUs (AMD EPYC), summing to 1.8 min.", "BoltzTraP2, band interpolation and Boltzmann transport, 4 runs (6 atoms, 4 bands): from 4 s (121 irreducible k-points) to 37 s (2,482 irreducible k-points) on 4 vCPUs (AMD EPYC), summing to 53 s.", "Together these used 34 vCPU-minutes."]}}